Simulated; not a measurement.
{"formula": "Ba5Bi5O13", "space_group": "C2", "property": "orbital make-up of the electronic states", "method": {"name": "r²SCAN, with Löwdin's projections of the states", "program": "our DFT code", "known_error": "In our tests on 61 crystals, our DFT code and VASP agreed within 0.05 eV on a centre and 1 point on a share nine times in ten, but another choice of orbitals often changes a share by 10 to 60% of itself, and typically moves a centre by 0.1 eV, or by 0.3 for an early metal's d and 0.7 for a metal's p."}, "notes": ["Our DFT code projects the states on free atoms' orbitals, made orthogonal by Löwdin's method, and our own script averages over energy, so counts and shares are approximate.", "A shell's centre is the mean energy of the middle 80% of its filled states, over all its element's atoms, and its marks are the means around their 10% and 90% points. Its count includes its share of the bonds, so a formally empty shell has one too.", "What a shell has below the lowest energy that is counted, as in the 2s bands of N, O and F, is left out, so its count can be short.", "Energies are from the valence-band top, and states are counted down to −12 eV, or −17 for Ba 5p and Bi 6s. A shell may have gaps between its marks, so its centre is a mean and needn't be a level. Weight in a distant band can pull a mark far out, and the centre too.", "The shares of the highest filled and the lowest empty state are means over any states that are degenerate with them. Those within 0.3 eV can differ, since a flatter band nearby can outweigh that state.", "The rest of the states lies in shells that aren't named, such as most elements' outer s, or in no orbital, as between the atoms. Most metals' empty p shells aren't projected on, so their neighbours' counts and shares take in part of that weight.", "The empty d shell of Ba is projected on for the shares, and not for the counts.", "The d shell of Ba is wide enough to take in part of the neighbours' states, so its weight in the filled states can be too high.", "These states are calculated without spin–orbit coupling, which would split Ba 5p and Bi 6p."], "caution": "The crystal's structure or ground state is in some doubt; see the notes after the results.", "values": {"filled_shells": {"Ba 5p": {"electrons_per_atom": 5.9, "centre_eV": -12.33, "lower_mark_eV": -12.6, "upper_mark_eV": -11.8}, "Bi 6s": {"electrons_per_atom": 1.5, "centre_eV": -9.13, "lower_mark_eV": -11.1, "upper_mark_eV": -1.9}, "Bi 6p": {"electrons_per_atom": 1.5, "centre_eV": -4.27, "lower_mark_eV": -5.8, "upper_mark_eV": -1.8}, "O 2p": {"electrons_per_atom": 5.1, "centre_eV": -2.89, "lower_mark_eV": -5.3, "upper_mark_eV": -1.7}}, "shares_within_0.3_eV_of_the_valence_band_top_percent": {"O 2p": 58, "Bi 6p": 17, "Bi 6s": 16, "Ba 5d": 4, "the rest": 4}, "shares_within_0.3_eV_of_the_conduction_band_bottom_percent": {"O 2p": 42, "Bi 6p": 22, "Bi 6s": 19, "Ba 5d": 9, "the rest": 9}, "shares_of_the_highest_filled_state_percent": {"O 2p": 54, "Bi 6p": 19, "Bi 6s": 17, "Ba 5d": 5, "the rest": 5}, "shares_of_the_lowest_empty_state_percent": {"Bi 6p": 32, "O 2p": 25, "Ba 5d": 22, "Bi 6s": 11, "the rest": 10}}, "structure": {"cell": {"a": 11.173, "b": 5.968, "c": 25.743, "beta": 101.4}, "sites": [["Ba", "4c", 0.0409, 0.0575, 0.1513], ["Ba", "4c", 0.0745, 0.4607, 0.649], ["Ba", "4c", 0.148, 0.9033, 0.4594], ["Ba", "4c", 0.1572, 0.6026, 0.954], ["Ba", "4c", 0.2214, 0.5, 0.2501], ["Bi", "2a", 0, 0.1009, 0], ["Bi", "2b", 0, 0.4258, 0.5], ["Bi", "4c", 0.0746, 0.9826, 0.3012], ["Bi", "4c", 0.1177, 0.5221, 0.8006], ["Bi", "4c", 0.1906, 0.5795, 0.1029], ["Bi", "4c", 0.2265, 0.9309, 0.6059], ["O", "4c", -0.0001, 0.7844, 0.2344], ["O", "4c", 0.0137, 0.2747, 0.2442], ["O", "4c", 0.0883, 1.0002, 0.6683], ["O", "4c", 0.0295, 0.5971, 0.1326], ["O", "4c", 0.1224, 0.8679, 0.0427], ["O", "4c", 0.0773, 0.7048, 0.551], ["O", "4c", 0.1483, 0.2106, 0.5679], ["O", "4c", 0.1074, 0.1165, 0.9423], ["O", "4c", 0.1608, 0.4023, 0.4544], ["O", "4c", 0.1262, 0.3662, 0.039], ["O", "4c", 0.2483, 0.7941, 0.8442], ["O", "4c", 0.1339, 0.6541, 0.3439], ["O", "4c", 0.2302, 0.5102, 0.7432]], "relaxed_in": "r²SCAN", "starting_structure": "a calculated one from the Materials Project"}, "ground_state": {"method": "r²SCAN", "program": "our DFT code", "energy_above_hull_meV_per_atom": 57, "magnetic_order": "none"}, "notes_on_the_results": {"notes": ["The highest energy at which Ba 5p holds most of the states is −12.01 eV, and the next band begins 0.35 eV above that.", "The remaining notes are on the crystal's structure and ground state.", "The crystal's relaxation moved far from the starting structure.", "The ground state's band edges weren't searched for again with spin–orbit coupling, so its gap with that may be too wide.", "At its size, the gap in r²SCAN is typically 20 to 40% too narrow, by our tests, and can be under half the real one."]}, "run_times": {"this_property": ["Our DFT code, r²SCAN single point with density of states, 2 runs (46 atoms, 6×6×6 k-mesh, 11×11×11 k-mesh for the density of states): 33 to 34 min each on 16 vCPUs (AMD EPYC).", "Of these, the runs added for the analysis of the shells (methods run: r²SCAN) used 8.8 vCPU-hours.", "Of these, the runs added for the analysis of the band edges (methods run: r²SCAN) used 9.1 vCPU-hours.", "A calculation may also rest on runs that weren't added for it."]}}